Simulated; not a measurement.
{"formula": "TiW5", "space_group": "Cmmm", "property": "surface energy and work function", "of": {"face": "(0 0 1)", "terminations": ["TiW2, with 3 W at 2.23 Å beneath it as cut", "3 W, with TiW2 at 2.23 Å beneath it as cut"]}, "method": {"name": "r²SCAN on a slab", "program": "dft", "known_error": "In our r²SCAN tests, work functions were 0.2 eV too low on average and up to 0.7 (37 faces of 16 crystals), and five elements' mean surface energies within 21% of measurement; compounds' are untested."}, "notes": ["The surface stress is rough: in our test on one face of a metal, it went from 0.8 to 1.9 N/m with the mesh and the thickness.", "The cut breaks 37.7 W–W (2.72 to 3.16 Å) and 18.9 Ti–W (2.74 to 3.16 Å) bonds per nm², for the two new faces together.", "The slab's two sides differ, so its energy and stress are their means, and any pair of numbers is in the order of the terminations.", "The slab is bare and stoichiometric. A learned potential (PET-OMat) chose its cut and starting positions, from which r²SCAN relaxed it, with its middle held. A reconstruction may have been missed, and no other thickness was tried.", "The values leave out spin–orbit coupling."], "caution": "The crystal's structure or ground state is in some doubt; see the notes after the results.", "structure": {"cell": {"a": 4.466, "b": 9.499, "c": 4.468}, "sites": [["Ti", "2a", 0, 0, 0], ["W", "2c", 0.5, 0, 0.5], ["W", "4i", 0, 0.3303, 0], ["W", "4j", 0, 0.1674, 0.5]], "relaxed_in": "r²SCAN", "starting_structure": "a guess, made by putting other elements into another crystal's structure, and relaxing or resizing it with learned potentials", "slab": {"atoms": 24, "thickness_A": 17.9, "surface_cell": {"a": 4.47, "b": 5.25, "gamma": 115.2}}}, "values": {"mean_surface_energy_J_per_m2": 3.3, "work_function_eV": [4.73, 4.88], "mean_tensile_surface_stress_averaged_over_directions_N_per_m": 4.2, "outer_atoms_move_out_from_slab_middle_A": [{"Ti": 0.03, "W": -0.09}, {"W": -0.05}]}, "ground_state": {"method": "r²SCAN", "program": "dft", "energy_above_hull_meV_per_atom": 0, "magnetic_order": "none"}, "notes_on_the_results": {"notes": ["The remaining notes are on the crystal's structure and ground state.", "Learned potentials relaxed some other structures of this formula and put them higher, and DFT didn't calculate them, so one may still be lower."]}, "run_times": {"this_property": ["The learned potential PET-OMat, first guess at the structure, which DFT may not use (6 atoms): 12 s on 4 vCPUs (AMD EPYC).", "The learned potential PET-OMat, screening and relaxations of candidate slabs, 4 runs (at most 112 atoms): from 23 s (1 face) to 1.9 min (14 faces) on 16 vCPUs, summing to 3.1 min.", "r²SCAN relaxation in a fixed cell, 4 runs (cell with vacuum): from 27 s (24 atoms, 81 k-points, 6 steps) to 1.8 min (48 atoms, 36 k-points, 5 steps) on 16 vCPUs, summing to 3.6 min.", "r²SCAN single point, 8 runs: from 11 s (6 atoms, 2,535 k-points) to 2.0 min (48 atoms, 78 k-points, cell with vacuum) on 16 vCPUs (Intel Xeon), summing to 6.8 min.", "Together these used 3.6 vCPU-hours.", "These runs were for 4 cuts of its faces together."]}}